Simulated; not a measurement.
{"formula": "LiNiPO4", "space_group": "Pnma", "property": "the optical frequencies, with the atoms that move in each", "method": {"name": "lattice dynamics at Γ, starting from the crystal as relaxed in HSE06", "program": "our DFT code", "run_in": "HSE06", "as_run": ["Our DFT code calculated the vibrations at Γ by perturbation theory in HSE06, for the relaxed crystal, in its magnetic order. The force constants come from a coarser k-mesh than usual, on which soft polar vibrations come out too soft."], "in_general": "The harmonic frequencies at the zone centre of the primitive cell are calculated in the ground state's own method and magnetic order, for a metal or an insulator. They leave out the longitudinal shift, anharmonicity and the rest of the zone, so they can't show that a crystal is stable. Against 15 or more crystals' measurements, r²SCAN's and HSE06's highest frequency was typically 2 or 3% off, more if soft. Our DFT code gives the force constants, or VASP the forces on displaced atoms, from which our own scripts take them. The scripts impose the crystal's symmetry and the acoustic sum rule, and find the modes."}, "notes": ["Our DFT code calculated the vibrations at Γ by perturbation theory in HSE06, for the relaxed crystal, in its magnetic order. The force constants come from a coarser k-mesh than usual, on which soft polar vibrations come out too soft."], "structure": {"cell": {"a": 10.054, "b": 5.862, "c": 4.676}, "sites": [["Li", "4a", 0, 0, 0], ["Ni", "4c", 0.225, 0.25, 0.4844], ["P", "4c", 0.4059, 0.25, 0.9177], ["O", "4c", 0.0485, 0.25, 0.7011], ["O", "4c", 0.4006, 0.25, 0.2425], ["O", "8d", 0.1653, 0.5424, 0.2772]], "relaxed_in": "HSE06", "starting_structure": "a measured one from the Crystallography Open Database"}, "values": {"lowest_optical_vibration_at_Γ_in_cm⁻¹": 110, "highest_vibration_at_Γ_without_the_longitudinal_shift_in_cm⁻¹": 1159}, "notes_on_the_results": {"notes": ["Optical vibrations at Γ in cm⁻¹, each with the element that has the largest share of its kinetic energy: 110 (53% Ni), 119 (60% Ni), 125 (41% O), 160 (52% O), 169 (71% Ni), 174 (65% Ni), 176 (70% O), 179 (45% O), 190 (84% O), 191 (39% O), 191 (81% Ni), 194 (82% Li), 196 (62% Ni), 198 (89% Ni), 201 (84% Li), 206 (57% Li), 221 (37% O), 229 (65% Li), 230 (50% Li), 237 (43% O), 241 (88% O), 250 (58% O), 251 (64% O), 252 (38% Li), 252 (78% O), 255 (53% O), 255 (55% Li), 278 (43% O), 278 (57% O), 296 (42% O), 301 (92% O), 302 (63% Li), 308 (52% Ni), 311 (53% Li), 318 (93% O), 320 (93% O), 320 (75% O), 343 (83% O), 349 (91% O), 358 (59% O), 359 (47% Li), 418 (98% O), 423 (79% Li), 424 (79% Li), 435 (98% O), 453 (92% O), 457 (96% O), 460 (88% O), 466 (98% O), 478 (83% Li), 487 (54% Li), 502 (69% O), 517 (97% O), 542 (67% O), 543 (65% O), 573 (67% O), 577 (79% O), 580 (79% O), 591 (82% O), 591 (82% O), 599 (79% O), 634 (77% O), 639 (66% O), 654 (68% O), 654 (79% O), 950 (98% O), 951 (99% O), 956 (98% O), 956 (98% O), 960 (59% O), 967 (58% O), 989 (58% O), 997 (57% O), 1022 (58% O), 1034 (58% O), 1042 (60% O), 1084 (58% O), 1085 (56% O), 1100 (58% O), 1111 (55% O), 1159 (56% O). In a polar crystal these are the transverse frequencies.", "Each element's frequency in cm⁻¹, if one of its atoms moved in every primitive cell, all in step, with the other atoms held, as a root mean square over sites and directions: Li 350, Ni 224, P 747 and O 603. The root mean square of all the frequencies at Γ, with the three acoustic ones as zero, is 559 cm⁻¹."]}, "run_times": {"this_calculation": ["Our DFT code, HSE06 DFPT Γ-point phonons with their ground state (28 atoms, 18 k-points, spin-polarised): 64 min on 32 vCPUs (AMD EPYC)."]}}